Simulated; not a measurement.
{"formula": "Mn5OF11", "space_group": "P1", "property": "electric field gradients and quadrupole couplings", "method": {"name": "r²SCAN+U (U = 1.7 eV on Mn)", "program": "dft", "known_error": "In our tests on 74 crystals, none a known magnet or with a U, 83 quadrupole couplings lay typically 10% from the measured ones, but small ones can be far off, and in four salts with nearly degenerate d orbitals Fe's Mössbauer splittings were mostly 1.6 to 3 times too large."}, "notes": ["The gradients are for atoms at rest. Vzz is the tensor's principal value of largest size. A coupling is the size of eQVzz/h, for the isotope's tabulated quadrupole moment Q (Stone, IAEA, INDC(NDS)-0833, 2021). A site's number counts its element's sites in the structure's order.", "The gradients are those of the magnetic state, whose order, uneven filling of the orbitals or slight distortion can give a site a gradient or an asymmetry that the structure's symmetry forbids. Where it makes a site's atoms differ, the largest is given. An NQR line leaves out the hyperfine field of that order, which would split it.", "The remaining notes are on the crystal's structure and ground state.", "In our tests on five chlorides and bromides, the gap in r²SCAN with a U was up to 1.5 eV too narrow. We have tested no fluoride, whose gap may be several eV too narrow.", "r²SCAN+U can choose the wrong magnetic order, or give one to a crystal that really has none."], "caution": "Some of these results are doubtful; see the notes after them.", "structure": {"cell": {"a": 5.164, "b": 5.654, "c": 9.127, "alpha": 73.03, "beta": 89.53, "gamma": 64.33}, "sites": [["Mn", "1a", 0, 0, 0], ["Mn", "1a", -0.0021, 0.9557, 0.3659], ["Mn", "1a", 0.2903, 0.4325, 0.0861], ["Mn", "1a", 0.5174, 0.9143, 0.8202], ["Mn", "1a", 0.7289, 0.4563, 0.5807], ["O", "1a", 0.3752, 0.7366, 0.0128], ["F", "1a", -0.0192, 0.7602, 0.1903], ["F", "1a", 0.0573, 0.1987, 0.8057], ["F", "1a", 0.1046, 0.1922, 0.1423], ["F", "1a", 0.4184, 0.7095, 0.3999], ["F", "1a", 0.5067, 0.662, 0.7049], ["F", "1a", 0.5837, 0.1876, 0.9572], ["F", "1a", 0.5857, 0.1923, 0.6507], ["F", "1a", 0.5841, 0.2267, 0.2551], ["F", "1a", 0.9129, 0.684, 0.5366], ["F", "1a", 0.9516, 0.6728, 0.9218], ["F", "1a", 0.9838, 0.2261, 0.479]], "relaxed_in": "r²SCAN+U (U = 1.7 eV on Mn)", "starting_structure": "a calculated one from the Materials Project"}, "values": {"sites": {"Mn1": {"Vzz_1e21_V_per_m2": -1.76, "asymmetry": 0.83, "Vzz_axis": "at 83° to its shortest bond (to O)", "isotope": "55Mn", "quadrupole_coupling_size_MHz": 14.0, "highest_NQR_line_MHz": 3.82}, "Mn2": {"Vzz_1e21_V_per_m2": -3.46, "asymmetry": 0.22, "Vzz_axis": "towards a neighbouring F", "isotope": "55Mn", "quadrupole_coupling_size_MHz": 27.6, "highest_NQR_line_MHz": 8.21}, "Mn3": {"Vzz_1e21_V_per_m2": 0.88, "asymmetry": 0.81, "Vzz_axis": "at 63° to its shortest bond (to F)", "isotope": "55Mn", "quadrupole_coupling_size_MHz": 7.03, "highest_NQR_line_MHz": 1.92}, "Mn4": {"Vzz_1e21_V_per_m2": -3.99, "asymmetry": 0.36, "Vzz_axis": "towards a neighbouring F", "isotope": "55Mn", "quadrupole_coupling_size_MHz": 31.8, "highest_NQR_line_MHz": 9.32}, "Mn5": {"Vzz_1e21_V_per_m2": -5.6, "asymmetry": 0.21, "Vzz_axis": "towards a neighbouring F", "isotope": "55Mn", "quadrupole_coupling_size_MHz": 44.7, "highest_NQR_line_MHz": 13.3}, "O": {"Vzz_1e21_V_per_m2": -11.1, "asymmetry": 0.11, "isotope": "17O", "quadrupole_coupling_size_MHz": 6.84, "highest_NQR_line_MHz": 2.05}, "F1": {"Vzz_1e21_V_per_m2": -8.06, "asymmetry": 0.83}, "F2": {"Vzz_1e21_V_per_m2": 7.39, "asymmetry": 0.81}, "F3": {"Vzz_1e21_V_per_m2": 8.27, "asymmetry": 0.95}, "F4": {"Vzz_1e21_V_per_m2": 8.1, "asymmetry": 0.27}, "F5": {"Vzz_1e21_V_per_m2": 12.0, "asymmetry": 0.19}, "F6": {"Vzz_1e21_V_per_m2": -8.15, "asymmetry": 0.82}, "F7": {"Vzz_1e21_V_per_m2": 12.8, "asymmetry": 0.15}, "F8": {"Vzz_1e21_V_per_m2": 13.6, "asymmetry": 0.16}, "F9": {"Vzz_1e21_V_per_m2": 12.7, "asymmetry": 0.21}, "F10": {"Vzz_1e21_V_per_m2": 10.0, "asymmetry": 0.55}, "F11": {"Vzz_1e21_V_per_m2": 12.3, "asymmetry": 0.14}}}, "ground_state": {"method": "r²SCAN+U", "program": "dft", "energy_above_hull_meV_per_atom": 63, "magnetic_order": "ferromagnetic", "kind_of_order_is_decided_in_this_method": false}, "notes_on_the_results": {"notes": ["By Löwdin's projections, Mn2's d orbitals hold 5.11 electrons, and dxy + dx²−y² − (dxz + dyz)/2 − dz² is +0.02, with z along the axis of Vzz; Mn4's d orbitals hold 5.13 electrons, and dxy + dx²−y² − (dxz + dyz)/2 − dz² is +0.02, with z along the axis of Vzz; Mn5's d orbitals hold 4.86 electrons, and dxy + dx²−y² − (dxz + dyz)/2 − dz² is −0.47, with z along the axis of Vzz. These counts move charge from anions to cations, so they compare only between sites with like neighbours, and to about 0.03 electron. A positive imbalance makes Vzz more positive, but uneven p orbitals, which aren't counted, often outweigh it.", "Where the asymmetry is near 1, Vzz's sign and axis say little.", "The remaining notes are on the crystal's structure and ground state.", "Learned potentials relaxed some other structures of this formula and put them higher, and DFT didn't calculate them, so one may still be lower.", "The magnetic order is undecided, since the lowest states are too close to rank with confidence.", "The electrons with a U may settle in several states, and this is the lowest that a search found in this cell."]}, "run_times": {"this_property": ["r²SCAN+U single point with electric field gradients (17 atoms, 168 k-points, spin-polarised): 66 s on 16 vCPUs (AMD EPYC).", "r²SCAN+U single point (17 atoms, 168 k-points, spin-polarised): 85 s on 16 vCPUs (AMD EPYC).", "Together these used 40 vCPU-minutes."]}}